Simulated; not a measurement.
{"formula": "Nb6VNi", "space_group": "I4/mmm", "property": "plasma frequency and Fermi velocity", "method": {"name": "r²SCAN", "program": "The DFT code and BoltzTraP2 26.3.1", "known_error": "In our tests on 28 metals, its plasma frequencies missed the measured ones by 13% in the median and were mostly too high, most of all in the magnets Fe and FeSn, at 1.7 and 2.6 times the measured."}, "notes": ["BoltzTraP2 interpolated the bands from 2445 irreducible k-points. The sums over the Fermi surface are at 300 K, without spin–orbit coupling. The plasma frequency is Drude's, unscreened. All electrons are taken to have one mean free path λ, which isn't calculated. Correlations that make electrons heavier are left out.", "These are the figures of the magnetic order that is given, and can change much with that order.", "The remaining notes are on the crystal's structure and ground state.", "r²SCAN can give a metal moments that are too large, or that the real one lacks, and can choose the wrong order."], "structure": {"cell": {"a": 4.569, "c": 12.72}, "sites": [["Nb", "4e", 0, 0, 0.2452], ["Nb", "8g", 0, 0.5, 0.1199], ["V", "2a", 0, 0, 0], ["Ni", "2b", 0, 0, 0.5]], "relaxed_in": "r²SCAN", "starting_structure": "a calculated one from the Alexandria database"}, "values": {"plasma_frequency_eV": 3.89, "rms_fermi_velocity_1e5_m_per_s": 3.35, "resistivity_times_mean_free_path_1e-16_ohm_m2": 12.1, "lowest_plasma_frequency_eV": 2.97, "highest_plasma_frequency_eV": 4.28, "resistivity_times_mean_free_path_along_best_axis_1e-16_ohm_m2": 10.2, "resistivity_times_mean_free_path_along_worst_axis_1e-16_ohm_m2": 19.7}, "ground_state": {"method": "r²SCAN", "program": "dft", "energy_above_hull_meV_per_atom": 100, "magnetic_order": "antiferromagnetic"}, "notes_on_the_results": {"notes": ["The plasma frequency is 4.28 eV in the ab plane and 2.97 along c, with a root mean square of 3.89. On their own k-mesh, these sums have 0.86 states per eV and atom at the Fermi level.", "The resistivity times λ is 10.2 × 10⁻¹⁶ Ω m² in the ab plane and 19.7 along c, with a harmonic mean of 12.1."]}, "run_times": {"this_property": ["r²SCAN single point with band energies, 17 runs (16 atoms, 400 k-points, spin-polarised): from 48 s (bands at 60 k-points) to 2.0 min (bands at 350 k-points) on 16 vCPUs, summing to 23 min.", "BoltzTraP2, band interpolation and Boltzmann transport, 5 runs (16 atoms): from 6 s (32 bands, 60 irreducible k-points) to 46 s (34 bands, 2,445 irreducible k-points) on 4 vCPUs (Intel Xeon), summing to 85 s.", "Together these used 6.3 vCPU-hours."]}}